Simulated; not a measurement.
{"series": "The Nb–Rh system: Hall coefficients", "what_changes": "the structure, and the share of Rh where the formulas differ", "about": "These values are gathered from the members' own records, and the series may have further members that aren't given here. A pair of members is compared in the methods that have both. The methods disagree on it if two put it in opposite orders, each by more than any stated margin, and it's otherwise too close to tell if one is within that margin. Signs are counted likewise. A percentage is null where the mean size is within the margin. Agreement between methods doesn't show that they're right.", "quantities": [{"quantity": "the mean weak-field Hall coefficient at 295 K, for equal mean free paths, in 1e-10 m³/C", "methods_and_checks": ["Plane-wave PAW DFT, on perfect crystals at zero pressure, some of which may really be disordered, or stable only at another pressure or temperature. The main method is r²SCAN. Every method takes the main one's 0 K lattice. The transport is semiclassical, and the scattering isn't calculated: all states are assumed to have equal paths. The mean is a third of the Hall tensor's trace, and is negative for electrons. Our Hall coefficients missed their lab check, which was fixed beforehand for equal paths. In 15 nonmagnetic compounds at room temperature, two of them silicides and none an aluminide, the main method's differed from the measured ones by a median 59%, with one sign wrong, and 5 of 14 elements' signs were wrong too. For equal times the compounds' differed by 57%, with no sign wrong. With the phonons' own scattering they differed by 39%, with no sign wrong, in the 14 that gave a value. Most of the measurements are of films or were read off figures, and three doubtful ones were left out. Other studies of three of our worst misses, which we looked for only afterwards, differ from those used by up to tenfold and lie nearer to ours, so these figures may overstate our errors up to twofold."], "members": [{"member": "Nb3Rh (Pm-3n)", "note": "In HSE06 the program warned of a possible lower state, with a gap or unpaired spins, though true metals can get that warning too. None was searched for. In r²SCAN its bands' parts of the mean Hall coefficient for equal paths nearly cancel, so unequal scattering could change even its sign.", "r²SCAN": 0.549, "PBEsol": -0.441, "LAK": 1.03, "HSE06": 1.27, "r²SCAN with spin–orbit coupling": 0.547}, {"member": "NbRh (P2/m)", "note": "In HSE06 the program warned of a possible lower state, with a gap or unpaired spins, though true metals can get that warning too. None was searched for. Its lattice has imaginary harmonic phonons at 295 K in r²SCAN, of up to 7.8i meV. Whether the real crystal keeps this structure wasn't calculated. In r²SCAN the program warned that its phonons hadn't converged with their meshes.", "r²SCAN": 0.574, "PBEsol": 0.572, "LAK": 0.609, "HSE06": 0.556, "r²SCAN with spin–orbit coupling": 0.585}, {"member": "NbRh (P4/mmm)", "note": "In HSE06 the program warned of a possible lower state, with a gap or unpaired spins, though true metals can get that warning too. None was searched for. Its lattice has imaginary harmonic phonons at 295 K in r²SCAN, PBEsol and RPBE, of up to 6.9i meV. Whether the real crystal keeps this structure wasn't calculated. In r²SCAN, PBEsol and RPBE the program warned that its phonons hadn't converged with their meshes.", "r²SCAN": 0.729, "PBEsol": 0.699, "LAK": 0.734, "HSE06": 0.756, "r²SCAN with spin–orbit coupling": 0.727}, {"member": "NbRh (Pmma)", "note": "In HSE06 the program warned of a possible lower state, with a gap or unpaired spins, though true metals can get that warning too. None was searched for.", "r²SCAN": 1.05, "PBEsol": 0.99, "LAK": 1.07, "HSE06": 1.17, "r²SCAN with spin–orbit coupling": 1.07}, {"member": "NbRh3 (P6_3/mmc)", "note": "In HSE06 the program warned of a possible lower state, with a gap or unpaired spins, though true metals can get that warning too. None was searched for. At 0 K, finer settings move r²SCAN's Hall tensor for equal paths by over 5% of its largest component. ", "r²SCAN": 1.29, "PBEsol": 1.3, "LAK": 1.28, "HSE06": 1.41, "r²SCAN with spin–orbit coupling": 1.25}, {"member": "NbRh3 (Pm-3m)", "note": "In HSE06 the program warned of a possible lower state, with a gap or unpaired spins, though true metals can get that warning too. None was searched for. In r²SCAN its bands' parts of the mean Hall coefficient for equal paths nearly cancel, so unequal scattering could change even its sign.", "r²SCAN": 0.959, "PBEsol": 0.955, "LAK": 0.963, "HSE06": 1.1, "r²SCAN with spin–orbit coupling": 0.964}], "agreement": {"margin": 0.05, "all methods": {"on_each_member's_sign": {"agree": 5, "disagree": 1}, "on_each_pair's_order": {"agree": 10, "disagree": 4, "too_close_to_tell": 1}}, "PBEsol against r²SCAN": {"on_each_member's_sign": {"agree": 5, "disagree": 1}, "on_each_pair's_order": {"agree": 13, "disagree": 0, "too_close_to_tell": 2}, "mean_difference": -0.179, "mean_absolute_difference_as_percent_of_the_mean_size": 21.3, "mean_absolute_difference_in_changes_between_members_as_percent_of_their_mean_size": 97.0}, "LAK against r²SCAN": {"on_each_member's_sign": {"agree": 6, "disagree": 0}, "on_each_pair's_order": {"agree": 11, "disagree": 2, "too_close_to_tell": 2}, "mean_difference": 0.0892, "mean_absolute_difference_as_percent_of_the_mean_size": 10.8, "mean_absolute_difference_in_changes_between_members_as_percent_of_their_mean_size": 47.8}, "HSE06 against r²SCAN": {"on_each_member's_sign": {"agree": 6, "disagree": 0}, "on_each_pair's_order": {"agree": 11, "disagree": 3, "too_close_to_tell": 1}, "mean_difference": 0.185, "mean_absolute_difference_as_percent_of_the_mean_size": 22.3, "mean_absolute_difference_in_changes_between_members_as_percent_of_their_mean_size": 75.3}, "r²SCAN with spin–orbit coupling against r²SCAN": {"on_each_member's_sign": {"agree": 6, "disagree": 0}, "on_each_pair's_order": {"agree": 14, "disagree": 0, "too_close_to_tell": 1}, "mean_difference": -0.00133, "mean_absolute_difference_as_percent_of_the_mean_size": 1.6, "mean_absolute_difference_in_changes_between_members_as_percent_of_their_mean_size": 6.5}}}, {"quantity": "the mean weak-field Hall coefficient at 295 K, for equal relaxation times, in 1e-10 m³/C", "methods_and_checks": ["Plane-wave PAW DFT, on perfect crystals at zero pressure, some of which may really be disordered, or stable only at another pressure or temperature. The main method is r²SCAN. Every method takes the main one's 0 K lattice. The transport is semiclassical, and the scattering isn't calculated: all states are assumed to have equal times. The mean is a third of the Hall tensor's trace, and is negative for electrons. Our Hall coefficients missed their lab check, which was fixed beforehand for equal paths. In 15 nonmagnetic compounds at room temperature, two of them silicides and none an aluminide, the main method's differed from the measured ones by a median 59%, with one sign wrong, and 5 of 14 elements' signs were wrong too. For equal times the compounds' differed by 57%, with no sign wrong. With the phonons' own scattering they differed by 39%, with no sign wrong, in the 14 that gave a value. Most of the measurements are of films or were read off figures, and three doubtful ones were left out. Other studies of three of our worst misses, which we looked for only afterwards, differ from those used by up to tenfold and lie nearer to ours, so these figures may overstate our errors up to twofold."], "members": [{"member": "Nb3Rh (Pm-3n)", "note": "In HSE06 the program warned of a possible lower state, with a gap or unpaired spins, though true metals can get that warning too. None was searched for. In r²SCAN its bands' parts of the mean Hall coefficient for equal paths nearly cancel, so unequal scattering could change even its sign.", "r²SCAN": -0.037, "PBEsol": -0.126, "LAK": 0.177, "HSE06": 0.387, "r²SCAN with spin–orbit coupling": -0.124}, {"member": "NbRh (P2/m)", "note": "In HSE06 the program warned of a possible lower state, with a gap or unpaired spins, though true metals can get that warning too. None was searched for. Its lattice has imaginary harmonic phonons at 295 K in r²SCAN, of up to 7.8i meV. Whether the real crystal keeps this structure wasn't calculated. In r²SCAN the program warned that its phonons hadn't converged with their meshes.", "r²SCAN": 1.25, "PBEsol": 1.26, "LAK": 1.27, "HSE06": 1.2, "r²SCAN with spin–orbit coupling": 1.27}, {"member": "NbRh (P4/mmm)", "note": "In HSE06 the program warned of a possible lower state, with a gap or unpaired spins, though true metals can get that warning too. None was searched for. Its lattice has imaginary harmonic phonons at 295 K in r²SCAN, PBEsol and RPBE, of up to 6.9i meV. Whether the real crystal keeps this structure wasn't calculated. In r²SCAN, PBEsol and RPBE the program warned that its phonons hadn't converged with their meshes.", "r²SCAN": 1.28, "PBEsol": 1.27, "LAK": 1.27, "HSE06": 1.25, "r²SCAN with spin–orbit coupling": 1.27}, {"member": "NbRh (Pmma)", "note": "In HSE06 the program warned of a possible lower state, with a gap or unpaired spins, though true metals can get that warning too. None was searched for.", "r²SCAN": 1.46, "PBEsol": 1.42, "LAK": 1.49, "HSE06": 1.48, "r²SCAN with spin–orbit coupling": 1.5}, {"member": "NbRh3 (P6_3/mmc)", "note": "In HSE06 the program warned of a possible lower state, with a gap or unpaired spins, though true metals can get that warning too. None was searched for. At 0 K, finer settings move r²SCAN's Hall tensor for equal paths by over 5% of its largest component. ", "r²SCAN": 2.85, "PBEsol": 2.86, "LAK": 2.86, "HSE06": 2.88, "r²SCAN with spin–orbit coupling": 2.82}, {"member": "NbRh3 (Pm-3m)", "note": "In HSE06 the program warned of a possible lower state, with a gap or unpaired spins, though true metals can get that warning too. None was searched for. In r²SCAN its bands' parts of the mean Hall coefficient for equal paths nearly cancel, so unequal scattering could change even its sign.", "r²SCAN": 2.79, "PBEsol": 2.61, "LAK": 2.92, "HSE06": 3.12, "r²SCAN with spin–orbit coupling": 2.8}], "agreement": {"margin": 0.05, "all methods": {"on_each_member's_sign": {"agree": 5, "disagree": 1}, "on_each_pair's_order": {"agree": 13, "disagree": 1, "too_close_to_tell": 1}}, "PBEsol against r²SCAN": {"on_each_member's_sign": {"agree": 5, "disagree": 0, "too_close_to_tell": 1}, "on_each_pair's_order": {"agree": 14, "disagree": 0, "too_close_to_tell": 1}, "mean_difference": -0.0498, "mean_absolute_difference_as_percent_of_the_mean_size": 3.5, "mean_absolute_difference_in_changes_between_members_as_percent_of_their_mean_size": 6.6}, "LAK against r²SCAN": {"on_each_member's_sign": {"agree": 5, "disagree": 0, "too_close_to_tell": 1}, "on_each_pair's_order": {"agree": 13, "disagree": 1, "too_close_to_tell": 1}, "mean_difference": 0.0657, "mean_absolute_difference_as_percent_of_the_mean_size": 4.3, "mean_absolute_difference_in_changes_between_members_as_percent_of_their_mean_size": 7.7}, "HSE06 against r²SCAN": {"on_each_member's_sign": {"agree": 5, "disagree": 0, "too_close_to_tell": 1}, "on_each_pair's_order": {"agree": 13, "disagree": 1, "too_close_to_tell": 1}, "mean_difference": 0.121, "mean_absolute_difference_as_percent_of_the_mean_size": 9.1, "mean_absolute_difference_in_changes_between_members_as_percent_of_their_mean_size": 18.0}, "r²SCAN with spin–orbit coupling against r²SCAN": {"on_each_member's_sign": {"agree": 5, "disagree": 0, "too_close_to_tell": 1}, "on_each_pair's_order": {"agree": 13, "disagree": 0, "too_close_to_tell": 2}, "mean_difference": -0.0095, "mean_absolute_difference_as_percent_of_the_mean_size": 2.0, "mean_absolute_difference_in_changes_between_members_as_percent_of_their_mean_size": 4.2}}}, {"quantity": "the mean weak-field Hall coefficient at 295 K, for the phonons' own scattering, in 1e-10 m³/C", "methods_and_checks": ["Plane-wave PAW DFT, on perfect crystals at zero pressure, some of which may really be disordered, or stable only at another pressure or temperature. The main method is r²SCAN. The linearised Boltzmann equation was solved at 295 K, at each functional's own 0 K lattice and without spin–orbit coupling, with harmonic phonons and their couplings from density-functional perturbation theory. It leaves out thermal expansion, anharmonicity, defects and all other scattering. The mean is a third of the Hall tensor's trace, and is negative for electrons. Our Hall coefficients missed their lab check, which was fixed beforehand for equal paths. In 15 nonmagnetic compounds at room temperature, two of them silicides and none an aluminide, the main method's differed from the measured ones by a median 59%, with one sign wrong, and 5 of 14 elements' signs were wrong too. For equal times the compounds' differed by 57%, with no sign wrong. With the phonons' own scattering they differed by 39%, with no sign wrong, in the 14 that gave a value. Most of the measurements are of films or were read off figures, and three doubtful ones were left out. Other studies of three of our worst misses, which we looked for only afterwards, differ from those used by up to tenfold and lie nearer to ours, so these figures may overstate our errors up to twofold."], "members": [{"member": "Nb3Rh (Pm-3n)", "note": "In HSE06 the program warned of a possible lower state, with a gap or unpaired spins, though true metals can get that warning too. None was searched for.", "r²SCAN": 0.839}, {"member": "NbRh (P2/m)", "note": "In HSE06 the program warned of a possible lower state, with a gap or unpaired spins, though true metals can get that warning too. None was searched for. Its lattice has imaginary harmonic phonons at 295 K in r²SCAN, of up to 7.8i meV. Whether the real crystal keeps this structure wasn't calculated. In r²SCAN the program warned that its phonons hadn't converged with their meshes. There's no value in r²SCAN."}, {"member": "NbRh (P4/mmm)", "note": "In HSE06 the program warned of a possible lower state, with a gap or unpaired spins, though true metals can get that warning too. None was searched for. Its lattice has imaginary harmonic phonons at 295 K in r²SCAN, PBEsol and RPBE, of up to 6.9i meV. Whether the real crystal keeps this structure wasn't calculated. In r²SCAN, PBEsol and RPBE the program warned that its phonons hadn't converged with their meshes. There's no value in r²SCAN, PBEsol and RPBE."}, {"member": "NbRh3 (P6_3/mmc)", "note": "In HSE06 the program warned of a possible lower state, with a gap or unpaired spins, though true metals can get that warning too. None was searched for.", "r²SCAN": 3.89}, {"member": "NbRh3 (Pm-3m)", "note": "In HSE06 the program warned of a possible lower state, with a gap or unpaired spins, though true metals can get that warning too. None was searched for.", "r²SCAN": 3.82, "PBEsol": 3.54, "RPBE": 3.75}]}, {"quantity": "the transverse magnetoresistance at 295 K, in 10 T and for a path of 10 nm, in %", "methods_and_checks": ["Plane-wave PAW DFT, on perfect crystals at zero pressure, some of which may really be disordered, or stable only at another pressure or temperature. The main method is r²SCAN. Every method takes the main one's 0 K lattice. The transport is semiclassical, and the scattering isn't calculated: all states are assumed to have equal paths. It's a mean over three axes at right angles, and has no lab check."], "members": [{"member": "Nb3Rh (Pm-3n)", "note": "In HSE06 the program warned of a possible lower state, with a gap or unpaired spins, though true metals can get that warning too. None was searched for.", "r²SCAN": 1.7, "PBEsol": 2.2, "LAK": 1.4, "HSE06": 1.4, "r²SCAN with spin–orbit coupling": 1.5}, {"member": "NbRh (P2/m)", "note": "In HSE06 the program warned of a possible lower state, with a gap or unpaired spins, though true metals can get that warning too. None was searched for. Its lattice has imaginary harmonic phonons at 295 K in r²SCAN, of up to 7.8i meV. Whether the real crystal keeps this structure wasn't calculated. In r²SCAN the program warned that its phonons hadn't converged with their meshes.", "r²SCAN": 1.9, "PBEsol": 2.1, "LAK": 1.9, "HSE06": 1.8, "r²SCAN with spin–orbit coupling": 1.8}, {"member": "NbRh (P4/mmm)", "note": "In HSE06 the program warned of a possible lower state, with a gap or unpaired spins, though true metals can get that warning too. None was searched for. Its lattice has imaginary harmonic phonons at 295 K in r²SCAN, PBEsol and RPBE, of up to 6.9i meV. Whether the real crystal keeps this structure wasn't calculated. In r²SCAN, PBEsol and RPBE the program warned that its phonons hadn't converged with their meshes.", "r²SCAN": 0.42, "PBEsol": 0.46, "LAK": 0.39, "HSE06": 0.37, "r²SCAN with spin–orbit coupling": 0.39}, {"member": "NbRh (Pmma)", "note": "In HSE06 the program warned of a possible lower state, with a gap or unpaired spins, though true metals can get that warning too. None was searched for.", "r²SCAN": 2.2, "PBEsol": 2.2, "LAK": 2.2, "HSE06": 2.1, "r²SCAN with spin–orbit coupling": 2.6}, {"member": "NbRh3 (P6_3/mmc)", "note": "In HSE06 the program warned of a possible lower state, with a gap or unpaired spins, though true metals can get that warning too. None was searched for.", "r²SCAN": 2.2, "PBEsol": 2.0, "LAK": 2.2, "HSE06": 2.2, "r²SCAN with spin–orbit coupling": 1.9}, {"member": "NbRh3 (Pm-3m)", "note": "In HSE06 the program warned of a possible lower state, with a gap or unpaired spins, though true metals can get that warning too. None was searched for.", "r²SCAN": 0.31, "PBEsol": 0.33, "LAK": 0.3, "HSE06": 0.28, "r²SCAN with spin–orbit coupling": 0.29}], "agreement": {"margin": 0.01, "all methods": {"on_each_member's_sign": {"agree": 6, "disagree": 0}, "on_each_pair's_order": {"agree": 10, "disagree": 4, "too_close_to_tell": 1}}, "PBEsol against r²SCAN": {"on_each_member's_sign": {"agree": 6, "disagree": 0}, "on_each_pair's_order": {"agree": 10, "disagree": 3, "too_close_to_tell": 2}, "mean_difference": 0.0933, "mean_absolute_difference_as_percent_of_the_mean_size": 11.0, "mean_absolute_difference_in_changes_between_members_as_percent_of_their_mean_size": 27.5}, "LAK against r²SCAN": {"on_each_member's_sign": {"agree": 6, "disagree": 0}, "on_each_pair's_order": {"agree": 14, "disagree": 0, "too_close_to_tell": 1}, "mean_difference": -0.0567, "mean_absolute_difference_as_percent_of_the_mean_size": 3.9, "mean_absolute_difference_in_changes_between_members_as_percent_of_their_mean_size": 10.7}, "HSE06 against r²SCAN": {"on_each_member's_sign": {"agree": 6, "disagree": 0}, "on_each_pair's_order": {"agree": 14, "disagree": 0, "too_close_to_tell": 1}, "mean_difference": -0.0967, "mean_absolute_difference_as_percent_of_the_mean_size": 6.6, "mean_absolute_difference_in_changes_between_members_as_percent_of_their_mean_size": 11.7}, "r²SCAN with spin–orbit coupling against r²SCAN": {"on_each_member's_sign": {"agree": 6, "disagree": 0}, "on_each_pair's_order": {"agree": 14, "disagree": 0, "too_close_to_tell": 1}, "mean_difference": -0.0417, "mean_absolute_difference_as_percent_of_the_mean_size": 12.0, "mean_absolute_difference_in_changes_between_members_as_percent_of_their_mean_size": 27.4}}}]}